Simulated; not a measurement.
{"formula": "Sc2NiPdBi2", "space_group": "Pm", "property": "electric field gradients and quadrupole couplings", "method": {"name": "r²SCAN", "program": "our DFT code", "known_error": "In our tests on 74 crystals, 83 quadrupole couplings of various elements lay typically 10% from the measured ones, and within 25% four times in five, though small ones can be far off."}, "notes": ["The gradients are for atoms at rest. Vzz is the tensor's principal value of largest size. A coupling is the size of eQVzz/h, for the isotope's tabulated quadrupole moment Q (Stone, IAEA, INDC(NDS)-0833, 2021, and for Bi arXiv:2503.19488). A site's number counts its element's sites in the structure's order. The gradients are calculated with harder PAW data than usual, which can change the gradients at elements other than Bi by about a tenth.", "Spin–orbit coupling is left out, which can move the gradients at and beside Bi. In our tests it moved some heavy elements' by next to nothing, and Bi's in Bi₂Se₃ by over half.", "The gradient at Ni1, Ni2, Ni3 and Ni4 is less sure than the known error says. In our repeats of gradients over 0.3 × 10²¹ V/m² that passed our other checks, our DFT code's and VASP's sizes differed by over a quarter at 17 of 48 sites of Ni and 12 of 44 of Ir, against 4% of all others.", "The remaining notes are on the crystal's structure and ground state.", "Without spin–orbit coupling, the gap in r²SCAN of a compound of Pb, Bi or Po can be far wider than the real one, as it is in PbTe and Bi₂Te₃."], "caution": "Some of these results are doubtful; see the notes after them.", "structure": {"cell": {"a": 7.78, "b": 4.478, "c": 14.883, "beta": 99.83}, "sites": [["Sc", "1a", 0, 0, 0], ["Sc", "1a", 0.2452, 0, 0.7516], ["Sc", "1a", 0.4934, 0, 0.502], ["Sc", "1a", 0.7467, 0, 0.245], ["Sc", "1b", 0.0014, 0.5, 0.503], ["Sc", "1b", 0.2458, 0.5, 0.2451], ["Sc", "1b", 0.5003, 0.5, 0.0018], ["Sc", "1b", 0.7556, 0.5, 0.7543], ["Ni", "1a", 0.1854, 0, 0.5652], ["Ni", "1a", 0.6869, 0, 0.0623], ["Ni", "1a", 0.94, 0, 0.8154], ["Ni", "1b", 0.1862, 0.5, 0.0615], ["Pd", "1a", 0.4319, 0, 0.309], ["Pd", "1b", 0.4363, 0.5, 0.8144], ["Pd", "1b", 0.6859, 0.5, 0.566], ["Pd", "1b", 0.9361, 0.5, 0.3096], ["Bi", "1a", 0.1237, 0, 0.3811], ["Bi", "1a", 0.3711, 0, 0.1181], ["Bi", "1a", 0.635, 0, 0.879], ["Bi", "1a", 0.8834, 0, 0.6311], ["Bi", "1b", 0.118, 0.5, 0.8783], ["Bi", "1b", 0.3636, 0.5, 0.6243], ["Bi", "1b", 0.6234, 0.5, 0.3755], ["Bi", "1b", 0.8726, 0.5, 0.1188]], "relaxed_in": "r²SCAN", "starting_structure": "a calculated one from the Open Quantum Materials Database"}, "values": {"sites": {"Sc1": {"Vzz_1e21_V_per_m2": -0.143, "asymmetry": 0.59, "isotope": "45Sc", "quadrupole_coupling_size_MHz": 0.762, "highest_NQR_line_MHz": 0.157}, "Sc2": {"Vzz_1e21_V_per_m2": 0.21, "asymmetry": 0.01, "isotope": "45Sc", "quadrupole_coupling_size_MHz": 1.12, "highest_NQR_line_MHz": 0.24}, "Sc3": {"Vzz_1e21_V_per_m2": 0.168, "asymmetry": 0.92, "isotope": "45Sc", "quadrupole_coupling_size_MHz": 0.891, "highest_NQR_line_MHz": 0.173}, "Sc4": {"Vzz_1e21_V_per_m2": 0.185, "asymmetry": 0.19, "isotope": "45Sc", "quadrupole_coupling_size_MHz": 0.983, "highest_NQR_line_MHz": 0.21}, "Sc5": {"Vzz_1e21_V_per_m2": -0.14, "asymmetry": 0.51, "isotope": "45Sc", "quadrupole_coupling_size_MHz": 0.746, "highest_NQR_line_MHz": 0.155}, "Sc6": {"Vzz_1e21_V_per_m2": -0.149, "asymmetry": 0.4, "isotope": "45Sc", "quadrupole_coupling_size_MHz": 0.791, "highest_NQR_line_MHz": 0.167}, "Sc7": {"Vzz_1e21_V_per_m2": -0.193, "asymmetry": 0.99, "isotope": "45Sc", "quadrupole_coupling_size_MHz": 1.03, "highest_NQR_line_MHz": 0.197}, "Sc8": {"Vzz_1e21_V_per_m2": -0.21, "asymmetry": 0.95, "isotope": "45Sc", "quadrupole_coupling_size_MHz": 1.14, "highest_NQR_line_MHz": 0.221}, "Ni1": {"Vzz_1e21_V_per_m2": -0.121, "asymmetry": 0.21, "isotope": "61Ni", "quadrupole_coupling_size_MHz": 0.476, "highest_NQR_line_MHz": 0.24}, "Ni2": {"Vzz_1e21_V_per_m2": -0.67, "asymmetry": 0.22, "isotope": "61Ni", "quadrupole_coupling_size_MHz": 2.62, "highest_NQR_line_MHz": 1.32}, "Ni3": {"Vzz_1e21_V_per_m2": 0.164, "asymmetry": 0.57, "isotope": "61Ni", "quadrupole_coupling_size_MHz": 0.642, "highest_NQR_line_MHz": 0.338}, "Ni4": {"Vzz_1e21_V_per_m2": -0.69, "asymmetry": 0.04, "isotope": "61Ni", "quadrupole_coupling_size_MHz": 2.69, "highest_NQR_line_MHz": 1.35}, "Pd1": {"Vzz_1e21_V_per_m2": 0.66, "asymmetry": 0.56, "isotope": "105Pd", "quadrupole_coupling_size_MHz": 10.6, "highest_NQR_line_MHz": 3.0}, "Pd2": {"Vzz_1e21_V_per_m2": -0.36, "asymmetry": 0.31, "isotope": "105Pd", "quadrupole_coupling_size_MHz": 5.74, "highest_NQR_line_MHz": 1.69}, "Pd3": {"Vzz_1e21_V_per_m2": -0.38, "asymmetry": 0.17, "isotope": "105Pd", "quadrupole_coupling_size_MHz": 6.09, "highest_NQR_line_MHz": 1.82}, "Pd4": {"Vzz_1e21_V_per_m2": 0.39, "asymmetry": 0.84, "isotope": "105Pd", "quadrupole_coupling_size_MHz": 6.23, "highest_NQR_line_MHz": 1.69}, "Bi1": {"Vzz_1e21_V_per_m2": 3.92, "asymmetry": 0.16, "Vzz_axis": "along c (towards a neighbouring Ni)", "isotope": "209Bi", "quadrupole_coupling_size_MHz": 40.0, "highest_NQR_line_MHz": 6.65}, "Bi2": {"Vzz_1e21_V_per_m2": 1.99, "asymmetry": 0.72, "Vzz_axis": "along a", "isotope": "209Bi", "quadrupole_coupling_size_MHz": 20.3, "highest_NQR_line_MHz": 3.23}, "Bi3": {"Vzz_1e21_V_per_m2": 2.38, "asymmetry": 0.52, "Vzz_axis": "at 81° to its shortest bond (to Ni)", "isotope": "209Bi", "quadrupole_coupling_size_MHz": 24.3, "highest_NQR_line_MHz": 3.96}, "Bi4": {"Vzz_1e21_V_per_m2": 1.96, "asymmetry": 0.54, "Vzz_axis": "towards a neighbouring Ni", "isotope": "209Bi", "quadrupole_coupling_size_MHz": 20.0, "highest_NQR_line_MHz": 3.25}, "Bi5": {"Vzz_1e21_V_per_m2": -3.26, "asymmetry": 0.51, "Vzz_axis": "towards a neighbouring Ni", "isotope": "209Bi", "quadrupole_coupling_size_MHz": 33.3, "highest_NQR_line_MHz": 5.43}, "Bi6": {"Vzz_1e21_V_per_m2": -2.63, "asymmetry": 0.34, "Vzz_axis": "at 86° to its shortest bond (to Ni)", "isotope": "209Bi", "quadrupole_coupling_size_MHz": 26.8, "highest_NQR_line_MHz": 4.43}, "Bi7": {"Vzz_1e21_V_per_m2": 3.26, "asymmetry": 0.19, "Vzz_axis": "at 62° to its shortest bond (to Pd)", "isotope": "209Bi", "quadrupole_coupling_size_MHz": 33.2, "highest_NQR_line_MHz": 5.52}, "Bi8": {"Vzz_1e21_V_per_m2": -0.56, "asymmetry": 0.86, "Vzz_axis": "at 64° to its shortest bond (to Ni)", "isotope": "209Bi", "quadrupole_coupling_size_MHz": 5.69, "highest_NQR_line_MHz": 0.889}}}, "ground_state": {"method": "r²SCAN", "program": "our DFT code", "energy_above_hull_meV_per_atom": 9, "magnetic_order": "none"}, "notes_on_the_results": {"notes": ["By Löwdin's projections, Bi1's p orbital along the axis of Vzz holds 1.29 electrons, and the two across it 1.30 each on average; Bi5's p orbital along the axis of Vzz holds 1.32 electrons, and the two across it 1.31 each on average; Bi7's p orbital along the axis of Vzz holds 1.29 electrons, and the two across it 1.30 each on average. These counts move charge from anions to cations, so they compare only between sites with like neighbours, and to about 0.03 electron. In our tests an imbalance of under 0.2 electron followed the gradient poorly.", "The gradient at Pd1, Pd2, Pd3 and Pd4 is what is left of large parts that cancel. In our repeats of gradients over 0.3 × 10²¹ V/m² that passed our other checks, our DFT code's and VASP's sizes differed by over a quarter at 3 of 36 sites of Pd and 12 of 55 of Pt.", "Where the asymmetry is near 1, Vzz's sign and axis say little."]}, "run_times": {"this_property": ["Our DFT code, r²SCAN single point with electric field gradients, 2 runs (24 atoms, 800 eV cutoff): 9.3 min (210 k-points) and 21 min (336 k-points) on 16 vCPUs (Intel Xeon).", "Our DFT code, r²SCAN single point (24 atoms, 210 k-points): 3.7 min on 16 vCPUs (Intel Xeon).", "Together these used 9.0 vCPU-hours."]}}